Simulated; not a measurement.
{"formula": "Mg15ZnO16", "space_group": "P4/mmm", "property": "Seebeck coefficient against doping and temperature", "of": {"carriers": "electrons"}, "method": {"name": "Boltzmann equation at a constant relaxation time, on HSE06's bands with spin–orbit coupling", "program": "The DFT code and BoltzTraP2 26.3.1", "known_error": "In our only tests with gaps over 1 eV in r²SCAN, on three oxides and TiCoSb, whose gaps reach 2.2 eV, it fell short of all 14 measured coefficients, typically by a third. Our tests had bands that were fitted to HSE06's levels at fewer k-points. Our checks add no k-points between the lines that a note describes, so a value can occasionally be off by several times what they show, above all where many bands cross near an edge, as in a supercell."}, "notes": ["But for a few atoms, the crystal's cell is nearly 16 copies of a smaller one. The smaller cell's bands and phonon branches are folded into this one's zone, so a gap may be direct, or a state or mode lie at Γ, only by that folding.", "Each mass is that of one parabolic band with as many electrons and the same conductivity or Seebeck coefficient.", "The values without an axis are for grains of all orientations side by side.", "While one sign of carrier conducts, the coefficient depends on how the relaxation time changes with energy, and not on its length. The second set of values has scattering in proportion to the density of states, which in doped crystals missed measurements by more, nearly always falling short, and sometimes had the wrong sign.", "The highest power factor is sought among the dopings of 10¹⁷ to 10²¹ per cm³ that give the coefficient the carriers' own sign, and leave the Fermi level within 0.5 eV of the gap.", "Doping only moves the Fermi level in the static crystal's bands, which is crude at 10²¹ per cm³. Phonon drag and polarons are left out, and whether the crystal can be so doped or so heated isn't calculated.", "The remaining notes are on the crystal's structure and ground state.", "The gap in r²SCAN is typically 20 to 30% too narrow, by our tests."], "caution": "Some of these results are doubtful; see the notes after them.", "structure": {"cell": {"a": 5.952, "c": 8.418}, "sites": [["Mg", "1a", 0, 0, 0], ["Mg", "1b", 0, 0, 0.5], ["Mg", "1c", 0.5, 0.5, 0], ["Mg", "2e", 0, 0.5, 0.5], ["Mg", "2f", 0, 0.5, 0], ["Mg", "8r", 0.25, 0.25, 0.2501], ["Zn", "1d", 0.5, 0.5, 0.5], ["O", "2g", 0, 0, 0.2497], ["O", "2h", 0.5, 0.5, 0.2471], ["O", "4i", 0, 0.5, 0.2504], ["O", "4j", 0.2499, 0.2499, 0], ["O", "4k", 0.2473, 0.2473, 0.5]], "relaxed_in": "r²SCAN", "starting_structure": "a guess, made by putting other elements into another crystal's structure, and relaxing or resizing it with learned potentials"}, "values": {"net_doping_per_cm3": [1e+18, 1e+19, 1e+20, 1e+21], "seebeck_coefficient_microvolt_per_K": {"300 K": [-362, -175, -51, null], "600 K": [-452, -258, -96, null], "900 K": [-505, -309, -133, null]}, "seebeck_coefficient_with_scattering_by_density_of_states_microvolt_per_K": {"300 K": [-317, -137, -31, null], "600 K": [-405, -213, -63, null], "900 K": [-456, -261, -93, null]}, "seebeck_coefficient_by_axis_microvolt_per_K": {"a": {"300 K": [-362, -176, -51, null], "600 K": [-452, -258, -96, null], "900 K": [-505, -310, -134, null]}, "c": {"300 K": [-362, -175, -50, null], "600 K": [-451, -258, -95, null], "900 K": [-504, -309, -132, null]}}, "conductivity_over_relaxation_time_1e18_per_ohm_m_s": {"300 K": [0.077, 0.77, 7.2, null], "600 K": [0.075, 0.75, 7.2, null], "900 K": [0.073, 0.73, 7.0, null]}, "conductivity_over_relaxation_time_by_axis_1e18_per_ohm_m_s": {"a": {"300 K": [0.078, 0.77, 7.3, null], "600 K": [0.076, 0.75, 7.2, null], "900 K": [0.074, 0.74, 7.1, null]}, "c": {"300 K": [0.076, 0.76, 7.1, null], "600 K": [0.074, 0.74, 7.0, null], "900 K": [0.072, 0.72, 6.9, null]}}, "fermi_level_above_the_conduction_band_bottom_eV": {"300 K": [-0.04, 0.03, 0.21, null], "600 K": [-0.14, -0.01, 0.2, null], "900 K": [-0.26, -0.07, 0.18, null]}, "conductivity_mass_in_electron_masses": {"300 K": [0.36, 0.37, 0.39, null], "600 K": [0.37, 0.38, 0.39, null], "900 K": [0.38, 0.39, 0.4, null]}, "seebeck_mass_in_electron_masses": {"300 K": [0.36, 0.36, 0.37, null], "600 K": [0.36, 0.36, 0.37, null], "900 K": [0.36, 0.37, 0.37, null]}, "highest_power_factor_over_relaxation_time_1e10_W_per_m_K2_s": {"300 K": 2.5, "600 K": 6.9, "900 K": 12}, "doping_at_that_power_factor_per_cm3": {"300 K": 2e+19, "600 K": 5e+19, "900 K": 1e+20}, "seebeck_coefficient_at_that_power_factor_microvolt_per_K": {"300 K": -128, "600 K": -134, "900 K": -136}, "gap_of_these_bands_eV": 6.08}, "ground_state": {"method": "r²SCAN", "program": "dft", "energy_above_hull_meV_per_atom": 6, "magnetic_order": "none"}, "notes_on_the_results": {"notes": ["HSE06's levels were calculated at every k-point. A rough fit to them, from r²SCAN's bands, served only to choose the first of those k-points.", "The bands have a gap of 6.08 eV, against a gap of 5.03 eV in r²SCAN with spin–orbit coupling.", "Within 0.3 eV of their bottom, the conduction bands have minima at Γ (one valley).", "The sums count the calculated bands' states within 1.2 eV of the band edges, with BoltzTraP2's limit on the Fermi function's argument (fd._FD_XMAX) set to 60. For the second set, our script finds the mean squared velocity at each energy in bins of 0.005 meV, on up to eight randomly shifted k-meshes.", "BoltzTraP2 interpolated the bands from 206 k-points that symmetry leaves distinct, and misses further points near the edges by about 1 meV. The crystal's lattice planes lie up to 8.4 Å apart, so each k-point near a band edge was put on a line of 12 across the zone, at right angles to those planes. As a check, the sums were repeated with lines of half as many, and with a Fourier series that is smoother from one line to the next, each time with other random shifts. That changes the given tables of Seebeck coefficients and conductivities by 2% or less, with a coefficient's size taken as at least 86 μV/K and at most 500.", "A null Seebeck coefficient at one doping is where the Fermi level would lie over 0.5 eV beyond the gap, which wasn't calculated."]}, "run_times": {"this_property": ["r²SCAN+SOC single point with band energies, 4 runs (32 atoms, 36 k-points): from 15 s (bands at 6 k-points) to 42 s (bands at 56 k-points) on 16 vCPUs (AMD EPYC), summing to 1.7 min.", "Gaussian-process model of a hybrid's correction to the bands, 4 runs: 1 to 2 s each on 4 vCPUs (Intel Xeon), summing to 7 s.", "HSE06+SOC single point with band energies, 7 runs (32 atoms, 18 k-points, bands at 6 k-points, light settings): 63 to 83 s each on 32 vCPUs (AMD EPYC), summing to 8.2 min.", "HSE06+SOC single point with band energies, 9 runs (32 atoms, 18 k-points, light settings): from 4.2 min (bands at 26 k-points) to 14 min (bands at 25 k-points) on 32 vCPUs (Intel Xeon), summing to 70 min.", "BoltzTraP2, band interpolation and Boltzmann transport, 3 runs (32 atoms, 20 bands): from 32 s (138 irreducible k-points) to 43 s (206 irreducible k-points) on 4 vCPUs (AMD EPYC), summing to 1.8 min.", "BoltzTraP2, band interpolation and search for valleys (32 atoms, 20 bands, 75 irreducible k-points): 4 s on 4 vCPUs (AMD EPYC).", "Together these used 42 vCPU-hours."]}}